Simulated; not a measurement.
{"formula": "NbPd3Zn2", "space_group": "P4/mmm", "property": "surface energy and work function", "of": {"face": "(0 0 1)", "termination": "half a plane of Pd, with Zn at 1.68 Å, Pd at 3.37 Å and Nb at 5.36 Å beneath it as cut"}, "method": {"name": "r²SCAN on a slab", "program": "dft", "known_error": "In our r²SCAN tests, work functions were 0.2 eV too low on average and up to 0.7 (37 faces of 16 crystals), and five elements' mean surface energies within 21% of measurement; compounds' are untested."}, "notes": ["The surface stress is rough: in our test on one face of a metal, it went from 0.8 to 1.9 N/m with the mesh and the thickness.", "The cut leaves half of one plane on each side, and a face that ends in a whole plane can have very different values.", "The cut breaks 48.8 Pd–Zn (2.63 Å) and 12.2 Pd–Pd (2.86 Å) bonds per nm², for the two new faces together.", "The slab is bare and stoichiometric. A learned potential (PET-OMat) chose its cut and starting positions, from which r²SCAN relaxed it. A reconstruction may have been missed, and no other thickness was tried."], "structure": {"cell": {"a": 2.862, "c": 10.723}, "sites": [["Nb", "1a", 0, 0, 0], ["Pd", "1d", 0.5, 0.5, 0.5], ["Pd", "2h", 0.5, 0.5, 0.1861], ["Zn", "2g", 0, 0, 0.3429]], "relaxed_in": "r²SCAN", "starting_structure": "a calculated one from the Alexandria database", "slab": {"atoms": 12, "thickness_A": 10.7, "surface_cell": {"a": 2.86, "b": 5.72, "gamma": 90.0}}}, "values": {"surface_energy_J_per_m2": 1.74, "work_function_eV": 4.14, "tensile_surface_stress_averaged_over_directions_N_per_m": 0.7, "outer_atoms_move_out_from_slab_middle_A": {"Pd": -0.3}}, "ground_state": {"method": "r²SCAN", "program": "dft", "energy_above_hull_meV_per_atom": 6, "magnetic_order": "none"}, "notes_on_the_results": {"notes": ["Another cut of this face gives 1.62 J/m², as the mean of its two sides.", "Another cut of this face gives 1.72 J/m², as the mean of its two sides."]}, "run_times": {"this_property": ["The learned potential PET-OMat, first guess at the structure, which DFT may not use (6 atoms): 11 s on 4 vCPUs (AMD EPYC).", "The learned potential PET-OMat, screening and relaxations of candidate slabs, 3 runs (at most 112 atoms): from 15 s (1 face) to 3.5 min (14 faces) on 16 vCPUs, summing to 4.7 min.", "r²SCAN relaxation in a fixed cell, 6 runs (cell with vacuum): from 14 s (12 atoms, 91 k-points, 4 steps) to 5.1 min (60 atoms, 26 k-points, 7 steps) on 16 vCPUs (Intel Xeon), summing to 9.9 min.", "r²SCAN relaxation in a fixed cell (6 atoms, 169 k-points, cell with vacuum, 4 steps): 25 s on 4 vCPUs (Intel Xeon).", "r²SCAN single point, 6 runs: from 25 s (12 atoms, 1,311 k-points) to 79 s (60 atoms, 57 k-points, cell with vacuum) on 16 vCPUs, summing to 5.9 min.", "r²SCAN single point, 6 runs: from 27 s (6 atoms, 2,527 k-points) to 95 s (12 atoms, 190 k-points, cell with vacuum) on 4 vCPUs (Intel Xeon), summing to 5.5 min.", "Together these used 5.9 vCPU-hours.", "These runs were for 7 cuts of its faces together."]}}